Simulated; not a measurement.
{"property": "XPS core-level shifts at a defect", "host": "zinc-blende GaP", "formula": "GaP", "space_group": "F-43m", "defect": "P on a site of Ga", "symbol": "P_Ga(0)", "charge": 0, "series": ["Core-level shifts of the host's atoms around native defects in zinc-blende GaP"], "method": "Every value is calculated by DFT, and not measured, in the plane-wave PAW program VASP 6.6.1. The cell has 216 sites, on a lattice from r²SCAN in our DFT code, with one mean-value k-point, a cutoff of 410 eV, a finer grid for the density than usual and the PAW files Ga_GW and P_GW. The Ga that gets a hole has Ga_d_GW instead, whose d shell is in the valence, both with the hole and without, but not in the relaxation or the table of atoms. The start is the lowest state of this charge in an earlier search of many sites, shapes and spins, in r²SCAN and HSE06. Its relaxation is in the meta-GGA r²SCAN, as a closed shell. That state's bonds, charges and core levels are used to choose at most three atoms, within 5.5 Å of the defect. On that structure, r²SCAN, the screened hybrid HSE06 and the GGA PBEsol give each one's binding energy as the difference of two total energies (ΔSCF), without and with a whole core hole. Its electron leaves the cell, the valence electrons relax, and the atoms and the other core electrons are held. The hole has no spin, and there is no spin–orbit coupling. Such an energy holds a constant of the PAW file, so only its shift is given, from a reference in the same supercell. Our own code aligns each cell with the perfect one by its far atoms' core levels, and takes out the potential of a charged defect's images, as Kumagai and Oba's point charges (Phys. Rev. B 89, 195205) in the crystal's calculated static permittivity. Bader charges are from critic2, with the smooth valence density summed in the whole density's basins, so they can differ from all-electron ones. The warm-ups start from neutral atoms' density, which in a charged cell draws a harmless warning from VASP's mixer (BRMIX).", "definitions": "A positive shift is to a higher binding energy. It's that between two peaks of one sample, with one Fermi level, in the limit of few defects. A defect that moves the Fermi level also moves all the peaks together, which isn't counted. A charged defect's own potential is counted, with no screening by free carriers or by a nearby defect of the other sign. The initial-state part is from the Kohn–Sham core level in the ground state, and the screening part is the rest, which is negative where the electrons screen the hole better than at the reference. The final state is the one that an SCF with a closed shell reached, and there are no satellites, widths or intensities. Few atoms lie beside a dilute defect, so a shift doesn't show that its peak could be seen. A small v is a vacancy.", "lab_check": "This method missed its lab check, whose mark was a mean miss of 25%. On 36 shifts of a host's atom with one or two known bonds changed, r²SCAN's mean miss was 0.63 eV, or 56% of the measured shifts' mean size (59% in HSE06 and 52% in PBEsol). Of the 34 that were measured at 0.3 eV or more, it gave 33 the right sign and 1 almost no shift, but it gave the smaller shift of Si–H in silicon the wrong sign. All are lines of O, C, Si, Ge or As, so no metal's line was checked, and none was measured at a lone defect in a bulk crystal. They are of the same bond at a surface, at an interface or in a film, where its strain, screening and charge differ. Our shift was too large in 13 of the 14 where our defect was charged (mostly O–H), and too small in 15 of the 22 where it was neutral. On 6 shifts between two forms of a guest, mostly in heavily doped or implanted samples, r²SCAN's mean miss was 2.55 eV (89%), with every sign right. Most of that miss is from two shifts in SiO₂ between forms of opposite charge, which it made about 2.5 times too large.", "known_error": "In our tests in r²SCAN, a cell about twice as large moved 35 shifts at 16 charged defects by a mean 0.02 eV (1.5% of their mean size) and at most 0.08, and 12 shifts at 6 neutral ones by a mean 0.04 eV (6%) and at most 0.15, at a deep defect in silicon. A cutoff of 600 eV with harder PAW files for the light elements moved 20 shifts by a mean 0.01 eV (0.7%). Like atoms' core levels in the perfect cells differ by up to 0.04 eV, and mostly by under 0.01, so a shift of under 0.1 eV means little. Searching 47 defects again, with three times the random moves, found a state that was over 0.1 eV lower at 5 of their 154 stable charges (3%), all in oxides.", "notes": ["With one k-point, atoms that should be alike beside a deep defect in silicon can differ in their places and shifts, and the most shifted of them is the one given. This host has shown the same error.", "In our tests on a few gas molecules, the frozen core of this PAW file for P made P 2p shifts about 8% larger than all-electron ΔSCF's in PySCF."], "lines": [{"line": "P 2p", "atom": "P1", "which": "part of the defect itself, on no site of P's own or sharing one", "neighbours_in_r²SCAN": "3 P at 2.22 Å", "Bader_charge_in_r²SCAN_e": -0.03, "against": "the line of P in the perfect crystal", "shift_eV": {"r²SCAN": 1.3, "HSE06": 1.35, "PBEsol": 1.18}, "agreement_between_methods": "The three methods agree on the sign. They span 0.17 eV, or 13% of their mean size.", "parts_in_r²SCAN_eV": {"initial_state": 1.31, "screening": -0.01}, "alignment_and_images_included_in_r²SCAN_eV": 0.0, "reference_sites_in_r²SCAN": [{"neighbours": "4 Ga at 2.36 Å", "Bader_charge_e": -0.8}]}, {"line": "P 2p", "atom": "P2", "which": "of the P at and around the defect, the one with the largest negative initial-state shift, which is on or near a site of its own, 2.2 Å from the nearest part of the defect", "neighbours_in_r²SCAN": "3 Ga at 2.32 Å", "Bader_charge_in_r²SCAN_e": -0.76, "against": "the line of P in the perfect crystal", "shift_eV": {"r²SCAN": -0.86, "HSE06": -0.86, "PBEsol": -0.77}, "agreement_between_methods": "The three methods agree on the sign. They span 0.09 eV, or 11% of their mean size.", "parts_in_r²SCAN_eV": {"initial_state": -0.87, "screening": 0.01}, "alignment_and_images_included_in_r²SCAN_eV": 0.0, "reference_sites_in_r²SCAN": [{"neighbours": "4 Ga at 2.36 Å", "Bader_charge_e": -0.8}]}, {"line": "Ga 2p", "atom": "Ga14", "which": "of the Ga at and around the defect, the one with the largest initial-state shift, which is on or near a site of its own, 3.8 Å from the nearest part of the defect", "neighbours_in_r²SCAN": "4 P at 2.32 to 2.38 Å", "Bader_charge_in_r²SCAN_e": 0.78, "against": "the line of Ga in the perfect crystal", "shift_eV": {"r²SCAN": -0.29, "HSE06": -0.29, "PBEsol": -0.26}, "agreement_between_methods": "The three methods agree on the sign. They span 0.03 eV, or 11% of their mean size.", "parts_in_r²SCAN_eV": {"initial_state": -0.28, "screening": -0.01}, "alignment_and_images_included_in_r²SCAN_eV": 0.0, "reference_sites_in_r²SCAN": [{"neighbours": "4 P at 2.36 Å", "Bader_charge_e": 0.8}]}], "structure_in_r²SCAN": {"shape": "One P lies between the sites, with 3 P at 2.22 Å. A 4-fold site of Ga is empty, 1.22 Å from the P.", "largest_force_eV_per_Å": 0.02, "triplet_above_the_closed_shell_at_this_structure_and_k_point_eV": 1.76, "nearest_and_most_shifted_atoms": {"columns": "atom, x, y and z (Å from the defect's middle), Bader charge (e), and initial-state shift (eV; Ga 2p and P 2p) from its own site in the perfect crystal, or for one of the defect's own atoms from its reference. The initial-state shifts of Ga are rough here, with the d shell frozen, which has moved them by up to 0.6 eV, or more than their size", "rows": ["P1 -0.353 0.353 0.354 -0.03 +1.31", "P2 1.617 -1.617 -1.622 -0.76 -0.87", "P3 -1.007 1.007 -1.664 -0.55 +0.63", "P4 1.664 1.012 1.009 -0.55 +0.64", "P5 -1.011 -1.664 1.008 -0.55 +0.64", "Ga6 0.344 2.417 2.415 +0.81 +0.00", "Ga7 -2.417 -0.345 2.415 +0.81 +0.00", "Ga8 -2.416 2.416 -0.346 +0.81 +0.01", "P9 -1.019 1.019 3.753 -0.79 +0.03", "P10 -3.755 1.019 1.017 -0.79 +0.02", "P11 -1.019 3.755 1.017 -0.79 +0.02", "Ga12 3.036 -3.036 -0.460 +0.79 -0.28", "Ga13 0.458 -3.038 -3.039 +0.78 -0.29", "Ga14 3.038 -0.458 -3.039 +0.78 -0.29", "Ga15 -2.347 -0.415 -3.075 +0.80 +0.20", "Ga16 0.415 2.347 -3.075 +0.80 +0.20"]}, "primitive_cell_Å": ["2.7260 -2.7260 0.0000", "-2.7260 0.0000 -2.7260", "2.7260 2.7260 0.0000"], "supercell_matrix": [[-3, -6, -3], [-3, 0, 3], [-3, 0, -3]], "nearest_image_Å": 16.4}, "run_times": ["r²SCAN relaxation in VASP, with core levels and a triplet's single point (216 atoms): 1,213 s on 16 vCPUs (Intel Xeon).", "r²SCAN relaxation of the perfect cell in VASP, with core levels (216 atoms): 505 s on 16 vCPUs (AMD EPYC).", "r²SCAN single point in VASP, and its Bader charges in critic2, 2 runs (216 atoms): 823 to 1,052 s each on 16 vCPUs (AMD EPYC).", "r²SCAN single points without a core hole and with each, in VASP, from a semilocal warm-up, 4 runs (216 atoms): 816 to 1,341 s each on 16 vCPUs (AMD EPYC, Intel Xeon).", "HSE06 single point without a core hole, in VASP, from a semilocal warm-up, 4 runs (216 atoms): 1,581 to 2,144 s each on 16 vCPUs (AMD EPYC).", "HSE06 single point with a core hole, in VASP, from a semilocal warm-up, 5 runs (216 atoms): 1,671 to 2,580 s each on 16 vCPUs (AMD EPYC).", "PBEsol single points without a core hole and with each, in VASP, from a semilocal warm-up, 4 runs (216 atoms): 366 to 828 s each on 16 vCPUs (AMD EPYC).", "PBEsol single point without a core hole, in VASP, from a semilocal warm-up (216 atoms): 176 s on 16 vCPUs (Intel Xeon)."]}